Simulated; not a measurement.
{"formula": "Zn4Si2O7(OH)2·H2O", "space_group": "Imm2", "property": "the elastic constants, and the bulk, shear and Young's moduli", "method": {"name": "small strains, starting from the crystal as relaxed in revPBE", "program": "our DFT code", "run_in": "revPBE", "as_run": ["Our DFT code strained the relaxed crystal, in revPBE."], "in_general": "The cell is strained slightly along each independent direction, its atoms are relaxed, and the elastic constants are read from the stresses, in the ground state's own method and magnetic order. The moduli are Hill's means for a dense polycrystal at 0 K. They say how a perfect crystal gives at first, and nothing of when it yields or breaks. Our DFT code, VASP or ABINIT gives the forces and stresses, and our own scripts fit the constants to them. Outside our DFT code they also relax the atoms, and they correct VASP's stress for its cutoff."}, "notes": ["Our DFT code strained the relaxed crystal, in revPBE."], "values": {"bulk_modulus_in_GPa": 73, "shear_modulus_in_GPa": 25, "Young's_modulus_in_GPa": 67}, "structure": {"cell": {"a": 8.635, "b": 10.908, "c": 5.236}, "sites": [["Zn", "8e", 0.2007, 0.1646, 0], ["H", "4c", 0.3708, 0, 0.166], ["H", "4c", 0.4127, 0, 0.6466], ["Si", "4d", 0, 0.1471, 0.5064], ["O", "2a", 0, 0, 0.5822], ["O", "2b", 0, 0.5, 0.0282], ["O", "4c", 0.2979, 0, 0.0242], ["O", "4d", 0, 0.1696, 0.196], ["O", "8e", 0.1578, 0.2059, 0.6355]], "relaxed_in": "revPBE", "starting_structure": "a measured one from the Crystallography Open Database"}, "notes_on_the_results": {"notes": ["Elastic constants in GPa (atoms relaxed under strains of about 1%, x along a and y in the plane of a and b): C₁₁ = 101, C₁₂ = 70.7, C₁₃ = 44.8, C₂₂ = 131, C₂₃ = 45.5, C₃₃ = 109, C₄₄ = 17.5, C₅₅ = 27.8, C₆₆ = 24.2.", "A polycrystal, by Hill's mean: bulk modulus 72.6 GPa, shear modulus 25.0 GPa, Young's modulus 67.2 GPa, Poisson's ratio 0.35."]}, "run_times": {"this_calculation": ["Our DFT code, revPBE relaxation in a fixed cell for the elastic constants, 7 runs (20 atoms, 96 k-points): from 4 s (1 step) to 53 s (7 steps) on 16 vCPUs, summing to 3.3 min."]}}